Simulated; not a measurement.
{"fragment": "SiH3", "formula": "SiH3", "covered_by": "iPr-dad*, 1 in the cell, or 0.6 a nm²", "abbreviations": {"iPr-dad": "1,4-diisopropyl-1,4-diazabutadiene, C8H16N2"}, "face": "NiSi(111)", "about": "Part of a network of reactions for the thermal atomic layer deposition of NiSi on itself. The slab was cut from the crystal at rev-vdW-DF2's lattice (a = 5.156, b = 3.364, c = 5.600 Å), and is 8.2 Å thick, with its lowest 57% of atoms held and Ni and Si outermost. In rev-vdW-DF2 it had the lowest surface energy, by only 1 to 3%, of 39 endings of 9 low-index faces that aren't polar, each in its smallest cell, at chemical potentials midway between those of the film's equilibria with its two neighbouring solids. In rev-vdW-DF2's tests of this slab with Cl, CO and an adatom, a finer k-mesh than the energies' moved an energy of adsorption by up to 0.01 eV (0.8%), a wider cell (where the site was the same) by 0.009 eV (0.7%), and more held layers by 0.03 eV (2.3%), where the percentages are of those energies' mean size.", "method": "Plane-wave PAW DFT in our DFT code. rev-vdW-DF2 made the structures and vibrations, from starts that learned potentials proposed, and r²SCAN+rVV10, optB88-vdW and RPBE are single points on those structures. optB88-vdW is close kin to rev-vdW-DF2, so their agreement shows little. RPBE has no dispersion, so it binds large fragments too weakly, to the slab and to each other. A star marks what is adsorbed. Energies are electronic, with no zero-point energy unless they say so. PET-MAD ran with D3 dispersion. The slab is Ni56Si64, with its lowest 68 atoms held, in a cell of 1.54 nm² by 25 Å, with a dipole correction. Its k-mesh is 2×2 shifted for structures and 3×3 shifted for energies, which are extrapolated from a Gaussian smearing of 0.2 eV. Each energy had a search for lower electronic states. rev-vdW-DF2's also tested for a magnet, and the other methods have spin only where it found one. In a bond or a structure the slab's atoms are marked (s) and the layer's (l), and z is from the slab's highest atom under the layer alone. Atoms count as bonded within 1.22 times the sum of their covalent radii plus 0.1 Å, and hollows of different stacking aren't told apart. Wavenumbers are with the slab held still, so by the reduced mass the stretch of a bond to one of its atoms is too low, by up to about half where that atom is much the lighter. The layer is held still too, so the stretch of a heavy atom's bond to one of its light atoms can be several times too low. The layer's copies are spectators, and whatever the equation names is added to them. Every structure has that same count, which stay whole on the slab but are arranged anew, and its energy is taken against the layer alone, as its own search arranged it, which needn't be the lowest way. What is added can squeeze the spectators into the rest of a small cell, which can cost more than on a wide face at this coverage. Only a metal atom that is added, bare or in a complex, may bond to spectators, and not if one of its ligands is their like. Any other bond to one counts as another species, and so as another step. Whether such a layer would form, or last at a process's temperature, isn't tested here.", "the_layer_alone_in_rev-vdW-DF2": {"copies_by_their_bonds": {"C to 1 Si; N to 1 Si (×2)": 1}}, "known_errors": ["Against 9 binding energies of H, O and small molecules on Ru, Rh and Ir, derived from measurements, the mean absolute error was 0.33 eV (29% of the mean size) in rev-vdW-DF2, 0.49 (43%) in r²SCAN+rVV10, 0.33 (29%) in optB88-vdW and 0.29 (25%) in RPBE. In rev-vdW-DF2, all of them were too strong. RPBE's error is mostly that of NH₃ and two alkanes, which it binds too weakly or not at all. In rev-vdW-DF2, 7 differences between them of over 0.2 eV (0.61 on average) were 25% off, and 100% had the right sign. So rev-vdW-DF2 missed our pass mark (0.2 eV and 25%, with differences under 50% off and 85% right in sign). Trends between faces are barely tested. No measured case had a halogen, a precursor or a large ligand, or was on Mo or a compound.", "That check is of clean faces. Among spectators only two values were checked, water's binding among O on Ru and CO's barrier to burning among O on Rh (with 0.44 of a layer, against the measured 0.5), and the mean absolute error was 0.18 eV (20% of the mean size) in rev-vdW-DF2, 0.33 (37%) in r²SCAN+rVV10, 0.18 (21%) in optB88-vdW and 0.27 (30%) in RPBE. These are too few for a pass.", "A lower arrangement may exist. A fragment that is no step's reactant has seldom had such a start.", "Of 161 random states and tops on covered faces, a search twice as long from another seed found one lower by over 0.1 eV for 29 (18%), by 1.12 eV at most, and only a higher one for 25. It found one for 1 of the 2 that had none.", "In 14 random cases with no spin in the narrower cells, VASP's r²SCAN+rVV10 gave the saddles' heights over their two ends within 0.008 eV of this program's on average (1.0% of their mean size), and 0.04 eV at worst."], "search": "The learned potential PET-MAD relaxed 64 starts, and then 32 changes to the lowest. Some were set aside, as it bonded to a spectator (2 starts). Another learned potential relaxed the lowest again. DFT relaxed 4 of the proposed structures.", "reaction": "SiH4(g) → SiH3* + 0.5 H2(g)", "its_energy_eV": {"covered": {"rev-vdW-DF2": -0.92, "r²SCAN+rVV10": -1.0, "optB88-vdW": -0.94, "RPBE": -0.54, "range": "0.46 eV, 54% of their mean size (0.08 eV without RPBE)", "signs": "agree"}, "clean": {"rev-vdW-DF2": -0.88, "r²SCAN+rVV10": -0.97, "optB88-vdW": -0.89, "RPBE": -0.53}}, "rise_from_the_clean_face_eV": {"rev-vdW-DF2": -0.04, "r²SCAN+rVV10": -0.03, "optB88-vdW": -0.06, "RPBE": 0.0, "range": "0.06 eV, of values near zero (0.03 eV without RPBE)", "signs": "too near zero to tell"}, "in_rev-vdW-DF2": {"bonded": "Si to 1 Si", "bonded_on_the_clean_face": "Si to 1 Si", "bonds_to_the_slab_Å": {"Si1–Si(s)": [2.35]}, "own_bonds_Å": {"Si1–H2": 1.5, "Si1–H3": 1.5, "Si1–H4": 1.5}, "bader_charge_e": -0.05, "bader_charges_e": {"Si1": 1.92, "H2": -0.65, "H3": -0.66, "H4": -0.66}, "work_function_eV": {"the_layer_alone": 3.88, "with_it": 3.96}, "wavenumbers_cm-1": "62 72 125 283 468 476 828 899 903 2101 2114 2122", "to_the_nearest_spectators_Å": ["H2–H(l) 2.79"], "structure_Å": "Si1 0.00 0.00 2.32; H2 0.72 1.27 2.69; H3 0.61 -1.12 3.11; H4 -1.43 0.12 2.75; Si(s) 0.25 -0.43 0.02; H(l) 0.04 3.96 2.87"}, "notes": ["Some of the clean face's values are from a cell of another width."], "run_times": ["a search for a fragment's layers with the learned potential PET-MAD (276 atoms): 7,691 s on 16 vCPUs (AMD EPYC).", "anneals by molecular dynamics, and relaxations with a learned potential, and not DFT (146 atoms): 81 s on one shared H100.", "relaxations with a learned potential, and not DFT, 2 runs (146 to 150 atoms): 2 s each on one shared H100.", "rev-vdW-DF2 relaxation of a slab in our DFT code, 8 runs (146 to 150 atoms): 213 to 866 s each on 16 vCPUs (AMD EPYC, Intel Xeon).", "rev-vdW-DF2 single point on a slab in our DFT code, with a search for lower electronic states, 4 runs (146 to 150 atoms): 151 to 984 s each on 16 vCPUs (AMD EPYC, Intel Xeon).", "a search for a fragment's poses with the learned potential PET-MAD (124 atoms): 266 s on 16 vCPUs (Intel Xeon).", "a search for a fragment's poses among spectators with the learned potential PET-MAD (150 atoms): 381 s on 16 vCPUs (AMD EPYC).", "r²SCAN+rVV10 single point on a slab in our DFT code, with a search for lower electronic states, 2 runs (146 to 150 atoms): 288 to 512 s each on 16 vCPUs (AMD EPYC, Intel Xeon).", "optB88-vdW single point on a slab in our DFT code, with a search for lower electronic states, 2 runs (146 to 150 atoms): 128 to 265 s each on 16 vCPUs (Intel Xeon).", "RPBE single point on a slab in our DFT code, with a search for lower electronic states, 2 runs (146 to 150 atoms): 86 to 93 s each on 16 vCPUs (AMD EPYC).", "rev-vdW-DF2 force constants of an adsorbate by finite differences in our DFT code (150 atoms): 1,492 s on 16 vCPUs (Intel Xeon)."]}